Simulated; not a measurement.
{"material": "amorphous Zr₄₅La₂₃Ta₁₈Hf₁₄ oxide", "family": "amorphous high-κ oxides", "design": {"base": "Zr", "second": "La", "second_percent": 23, "third": "Hf", "third_percent": 14, "fourth": "Ta", "fourth_percent": 18, "nitrogen": 0}, "nominal_atomic_percent": {"Hf": 4.71, "La": 7.73, "O": 66.39, "Ta": 6.05, "Zr": 15.13}, "method": "The learned potential PET-MAD-S 1.6 cooled 6 melts of about 102 atoms (starting temperature 3300 to 4300 K) at 73 to 95 K/ps, with its pressure corrected to DFT's, to 45% of their starting temperature, and then to 300 K in a few ps. r²SCAN+rVV10 then relaxed each glass's atoms and volume at 0 K. Springs kept the hot anions from pairing. So fast a quench leaves more disorder than a real glass has, and the composition may really crystallise or unmix. VASP then calculated the cells in r²SCAN+rVV10 at one k-point, without spin. A cell counts as relaxed if no force is over 0.15 eV/Å. A learned potential proposes how the ions follow a strain or a field, and directions in which it slides are pinned. That can leave one cell's modulus a fifth too high. The moduli are Voigt's averages, an upper bound. Neighbours are counted within 1.32 times the cation's usual distance to its three nearest anions, and their means are over the cations. The mean bond length averages each kind of bond's median. The formation energy is from the elements' crystals and molecules, whose runs had their own cutoff and k-meshes, with no correction. The electrons' responses are plain r²SCAN's. The spectrum is of independent electrons on a finer mesh, with the empty bands raised by HSE06's shift. Tauc's line is fitted where α is 30,000 to 200,000 per cm, and no gap is given where it ends well below the cells' lowest transitions. The index is at 633 nm, from ε∞ in a finite field, with that spectrum's dispersion.", "check_against_measurements": {"summary": "Against measurements on dense films and bulk glasses of oxides and oxynitrides, this method's mean error, and its root-mean-square error in a change, were: density 1% low and 5% (45 cases); Young's modulus 18% low and 21% (29 cases); index 1% high and 3% (34 cases); dielectric constant κ 3% low and 37% (76 cases); Tauc gap 13% low and 23% (31 cases, and 1 with no value). Over amorphous materials of all sorts, they were 1% high and 2% for 50 bond lengths, and 1% high and 13% for 53 coordination numbers. No formation energy or thermal conductivity was compared.", "properties": {"density": {"bar": "met", "least_change_taken_as_resolved": "12%"}, "Young's modulus": {"bar": "missed, with an error in a change of 21% (23% among films), against a bar of 11% and 64% for predicting no change", "least_change_taken_as_resolved": "26%"}, "refractive index": {"bar": "missed, with an error in a change of 4.1% among films, against a bar of 3.5% and 19% for predicting no change", "least_change_taken_as_resolved": "7%"}, "dielectric constant κ": {"bar": "missed, with an error in a change of 37% (45% among films), against a bar of 15% and 90% for predicting no change", "least_change_taken_as_resolved": "57%"}, "Tauc gap": {"bar": "missed, with an error in a change of 23%, against a bar of 9% and 39% for predicting no change", "least_change_taken_as_resolved": "26%"}, "mean bond length": {"bar": "missed, with an error in a change of 2.7% among films, against a bar of 2% and 22% for predicting no change", "least_change_taken_as_resolved": "4%"}, "mean coordination number": {"bar": "missed, with an error in a change of 13% (15% among films), against a bar of 10% and 69% for predicting no change", "least_change_taken_as_resolved": "17%"}}}, "known_limit": "In the comparison with measurements, five of nine films with much La or Zr had a calculated κ of 1.6 to 1.8 times the measured one, though two of LaLuO₃ had a third too little. So a rise in κ that comes from adding either may not be real.", "density_g_per_cm3": {"mean": 6.717, "standard_error": 0.078, "cells": 6}, "youngs_modulus_gpa": {"mean": 105.021, "standard_error": 6.007, "cells": 6}, "refractive_index": {"mean": 2.116, "standard_error": 0.004, "cells": 4}, "static_dielectric_constant": {"mean": 21.774, "standard_error": 0.45, "cells": 4}, "tauc_gap_ev": {"mean": 5.071, "standard_error": 0.04, "cells": 4}, "mean_coordination": {"mean": 6.541, "standard_error": 0.083, "cells": 6}, "mean_bond_length_angstrom": {"mean": 2.203, "standard_error": 0.003, "cells": 6}, "formation_energy_ev_per_atom": {"mean": -3.592, "standard_error": 0.005, "cells": 6}, "reuss_lower_bound_on_youngs_modulus_gpa": 88.057, "neighbours": {"Hf": {"O": {"number": 6.414, "median_distance_angstrom": 2.112}}, "La": {"O": {"number": 7.511, "median_distance_angstrom": 2.512}}, "O": {"Hf": {"number": 0.459, "median_distance_angstrom": 2.112}, "La": {"number": 0.872, "median_distance_angstrom": 2.512}, "Ta": {"number": 0.526, "median_distance_angstrom": 1.969}, "Zr": {"number": 1.454, "median_distance_angstrom": 2.131}}, "Ta": {"O": {"number": 5.757, "median_distance_angstrom": 1.969}}, "Zr": {"O": {"number": 6.402, "median_distance_angstrom": 2.131}}}, "spectrum": {"note": "Near and below the gap it includes the defect states that so fast a quench leaves.", "photon_energy_ev": [4.1, 4.6, 5.1, 5.6, 6.1, 6.6, 7.1, 7.6, 8.1], "epsilon_2": [0.0, 0.001, 0.054, 0.495, 1.801, 3.529, 4.878, 5.354, 5.361]}, "notes_on_the_results": {"remarks": ["HSE06's highest filled and lowest empty levels at Γ, which may be a defect's, lie 4.61, 5.03, 4.86, 5.10 eV apart in the cells. It puts the six levels on each side of the gap 1.10 eV further apart, on average, than r²SCAN does.", "Tauc's line is fitted to the cells' mean r²SCAN spectrum of independent electrons, raised by that much, where α is 30,000 to 200,000 cm⁻¹. α first reaches 10,000 cm⁻¹ at 5.20 eV and 100,000 cm⁻¹ at 5.85 eV.", "The cells' own indices are 2.118, 2.125, 2.117, 2.105, and those cells' mean density is 6.658 g/cm³."]}, "run_times": ["melt and quench on the learned potential PET-MAD-S 1.6 (with VASP's single points, to correct its pressure), 6 runs (101 to 104 atoms): 6,495 to 7,102 s each on 4 vCPUs (AMD EPYC).", "r²SCAN+rVV10 relaxation in VASP, 6 runs (101 to 104 atoms): 397 to 2,379 s each on 16 vCPUs (AMD EPYC, Intel Xeon).", "r²SCAN response to a field in VASP, 4 runs (101 atoms): 1,597 to 4,111 s each on 16 vCPUs (AMD EPYC, Intel Xeon).", "r²SCAN+rVV10 force constants in VASP, 4 runs (101 atoms): 1,123 to 2,086 s each on 16 vCPUs (AMD EPYC).", "r²SCAN+rVV10 elastic constants in VASP, 6 runs (101 to 104 atoms): 1,604 to 3,780 s each on 16 vCPUs (AMD EPYC, Intel Xeon).", "HSE06 levels in VASP, 4 runs (101 atoms): 355 to 494 s each on 16 vCPUs (AMD EPYC, Intel Xeon).", "r²SCAN optical spectrum in VASP, 4 runs (101 atoms): 712 to 1,283 s each on 16 vCPUs (AMD EPYC, Intel Xeon)."]}